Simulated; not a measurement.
{"formula": "Y3Cu2Ag4", "space_group": "C2/m", "property": "orbital make-up of the electronic states", "method": {"name": "r²SCAN, with Löwdin's projections of the states", "program": "our DFT code", "known_error": "In our tests on 61 crystals, our DFT code and VASP agreed within 0.05 eV on a centre and 1 point on a share nine times in ten, but another choice of orbitals often changes a share by 10 to 60% of itself, and typically moves a centre by 0.1 eV, or by 0.3 for an early metal's d and 0.7 for a metal's p."}, "notes": ["Our DFT code projects the states on free atoms' orbitals, made orthogonal by Löwdin's method, and our own script averages over energy, so counts and shares are approximate.", "A shell's centre is the mean energy of the middle 80% of its filled states, over all its element's atoms, and its marks are the means around their 10% and 90% points. Its count includes its share of the bonds, so a formally empty shell has one too.", "Energies are from the Fermi level, and states are counted down to −12 eV, or −17 for Y 4d. A shell may have gaps between its marks, so its centre is a mean and needn't be a level. Weight in a distant band can pull a mark far out, and the centre too.", "Densities of states are of both spins, and are converged to about 5%, except beside narrow peaks and in dips. Those at the Fermi level are averaged over about 0.1 eV, so beside a steep edge they take in its tail.", "The rest of the states lies in shells that aren't named, such as most elements' outer s, or in no orbital, as between the atoms. Most metals' empty p shells aren't projected on, so their neighbours' counts and shares take in part of that weight.", "The d shell of Y is wide enough to take in part of the neighbours' states, so its weight in the filled states and at the Fermi level can be too high."], "values": {"filled_shells": {"Y 4d": {"electrons_per_atom": 2.2, "centre_eV": -2.15, "lower_mark_eV": -5.5, "upper_mark_eV": -0.2}, "Cu 3d": {"electrons_per_atom": 9.7, "centre_eV": -2.88, "lower_mark_eV": -3.8, "upper_mark_eV": -2.5}, "Ag 4d": {"electrons_per_atom": 9.8, "centre_eV": -5.3, "lower_mark_eV": -6.0, "upper_mark_eV": -4.1}}, "states_at_the_fermi_level_per_eV_per_atom": 0.67, "mean_states_per_eV_per_atom_in_ranges_from_the_fermi_level": {"−1.5 to 0 eV": 0.43, "−0.3 to 0 eV": 0.69, "0 to 0.3 eV": 0.62, "0 to 1.5 eV": 0.74}, "shares_at_the_fermi_level_percent": {"Y 4d": 59, "Ag 4d": 3, "Cu 3d": 3, "the rest": 35}, "states_at_the_fermi_level_per_eV_per_atom_of_its_element": {"Y 4d": 1.19, "Cu 3d": 0.081, "Ag 4d": 0.046}}, "structure": {"cell": {"a": 10.584, "b": 4.44, "c": 8.793, "beta": 115.75}, "sites": [["Y", "2a", 0, 0, 0], ["Y", "4i", 0.3201, 0, 0.3556], ["Cu", "4i", 0.4111, 0, 0.739], ["Ag", "4i", 0.03, 0, 0.3633], ["Ag", "4i", 0.2778, 0, 0.9291]], "relaxed_in": "r²SCAN", "starting_structure": "a calculated one from the Alexandria database"}, "ground_state": {"method": "r²SCAN", "program": "our DFT code", "energy_above_hull_meV_per_atom": 65, "magnetic_order": "none"}, "notes_on_the_results": {"notes": ["Within 1.5 eV of the Fermi level the density of states, per eV and atom and averaged over about 0.1 eV, is highest (0.96) at +0.90 eV. Within 1.5 eV of the Fermi level it is lowest (0.32) at the lower end of that range."]}, "run_times": {"this_property": ["Our DFT code, r²SCAN single point with density of states (9 atoms, 9×9×9 k-mesh, 17×17×17 k-mesh for the density of states): 2.0 min on 16 vCPUs (AMD EPYC)."]}}